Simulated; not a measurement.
{"step": "SiHI3* → SiI3* + H*", "face": "CoSi(100)", "about": "Part of a network of reactions for the thermal atomic layer deposition of CoSi on itself. The slab was cut from the crystal at rev-vdW-DF2's lattice (a = 4.419 Å), and is 7.5 Å thick, with its lowest 50% of atoms held and Co and Si outermost. In rev-vdW-DF2 it had the lowest surface energy, by only 1 to 3%, of 29 endings of 6 low-index faces that aren't polar, each in its smallest cell, at chemical potentials midway between those of the film's equilibria with its two neighbouring solids. In rev-vdW-DF2's tests of this slab with Cl, CO and an adatom, a finer k-mesh than the energies' moved an energy of adsorption by up to 0.008 eV (0.5%), a wider cell (where the site was the same) by 0.005 eV (0.3%), and more held layers by 0.01 eV (0.7%), where the percentages are of those energies' mean size. The clean slab has no moment in rev-vdW-DF2, but r²SCAN+rVV10 has a magnetic state that is 20 meV an atom lower, which isn't used.", "method": "Plane-wave PAW DFT in our DFT code. rev-vdW-DF2 made the structures and vibrations, from starts that learned potentials proposed, and r²SCAN+rVV10, optB88-vdW and RPBE are single points on those structures. optB88-vdW is close kin to rev-vdW-DF2, so their agreement shows little, and RPBE has no dispersion, so it binds large fragments too weakly. A star marks what is adsorbed. Each fragment is alone in its cell on a clean face, where a film that grows is crowded and rough. Energies are electronic, with no zero-point energy unless they say so. The slab is Co48Si48, with its lowest 48 atoms held, in a cell of 1.17 nm² by 25 Å, with a dipole correction. Its k-mesh is 2×2 shifted for structures and 3×3 for energies, which are extrapolated from a Gaussian smearing of 0.2 eV. Each energy had a search for lower electronic states. rev-vdW-DF2's also tested for a magnet, and the other methods have spin only where it found one. Reactants and products are each at their lowest found, and apart, from runs that aren't among those timed here. For a metal complex that any cycle doses, a whole silane, H2, O2, O3 and N2O, that is only among the forms in which it lands from the gas.", "search": "The learned potential PET-MAD began 36 scans and 80 guesses with the bonds half made, and refined the lowest.", "known_errors": ["Against 9 binding energies of H, O and small molecules on Ru, Rh and Ir, derived from measurements, the mean absolute error was 0.33 eV (29% of the mean size) in rev-vdW-DF2, 0.49 (43%) in r²SCAN+rVV10, 0.33 (29%) in optB88-vdW and 0.29 (25%) in RPBE. In rev-vdW-DF2, all of them were too strong. RPBE's error is mostly that of NH₃ and two alkanes, which it binds too weakly or not at all. In rev-vdW-DF2, 7 differences between them of over 0.2 eV (0.61 on average) were 25% off, and 100% had the right sign. So rev-vdW-DF2 missed our pass mark (0.2 eV and 25%, with differences under 50% off and 85% right in sign). Trends between faces are barely tested. No measured case had a halogen, a precursor or a large ligand, or was on Mo or a compound.", "A random 162 steps were searched again on PET-MAD alone, about three times as hard and from another seed. In rev-vdW-DF2 its top was over 0.1 eV lower (about 14% of a typical barrier) in 24, and that much higher in 11. Only 10 of the lower ones were converged saddles that lead to the products, and those were at most 0.5 eV lower.", "As a test of the program alone, VASP made r²SCAN+rVV10 single points on the same structures for 1099 steps of smaller fragments without spin. Its barriers differed from our DFT code's by a mean 0.004 eV (0.6% of their mean size), and by at most 0.03."], "outcome": "Its barrier is unknown, which doesn't show that the step is slow. The search with the potential found no path from these reactants to these products.", "reaction_energy_eV": {"rev-vdW-DF2": -0.04, "r²SCAN+rVV10": 0.0, "optB88-vdW": 0.02, "RPBE": -0.24, "range": "0.26 eV, of values near zero (0.06 eV without RPBE)", "signs": "too near zero to tell"}, "run_times": ["a search for a fragment's poses with the learned potential PET-MAD (101 atoms): 993 s on 16 vCPUs (AMD EPYC).", "a search for a step's saddles with the learned potential PET-MAD (101 atoms): 4,004 s on 16 vCPUs (AMD EPYC)."]}